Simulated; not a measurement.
{"molecule": "TaCl4(OEt)", "what": "The cross section and rate for the ionisation of tetrachloro(ethoxo)tantalum by electrons, with its polarisability, in the gas", "formula": "C2H5Cl4OTa", "ligands": {"OEt": "ethoxo"}, "about": "Each species is calculated as one molecule in vacuum, in its lowest form found. Molecules are chosen to fill series, and some have never been made.", "series": ["The ions of TaCl4X, in the gas", "The ions of TaClₙ(OEt), in the gas", "The ions of TaCl₅₋ₙ(OEt)ₙ, in the gas"], "method": {"structure": "The lowest form found of the neutral, a singlet, from starts that the learned potential OrbMol-v2 proposed. It was relaxed in ωB97X-D3(BJ), in PySCF.", "cross_section": "The binary-encounter-Bethe (BEB) model of Kim and Rudd (Phys. Rev. A 50, 3954), a formula with no fitted constant, on the binding and kinetic energies of Hartree–Fock orbitals from PySCF 2.15.1. Those are in def2-TZVP. The level with the largest share (81%) of the orbital that ωB97X-D3(BJ)'s ion lacks is moved to ωB97M-V's vertical ionisation energy, as is any that lies above that, and the others keep Hartree–Fock's energies, which are often too deep. The rates depend strongly on those levels, so they're rougher than the peak. It's the total over all the ions that a collision gives, but leaves out excitation followed by autoionisation. Orbitals of like energies are listed together. Atoms beyond Ne have that basis uncontracted, and SBKJC core potentials, after Huo and Kim (Chem. Phys. Lett. 319, 576). Ionisation from those cores is left out.", "on_G₀W₀'s_levels": "The same sum, on ωB97X-D3(BJ)'s orbitals in that basis, with their binding energies from PySCF's G₀W₀ (density-fitted, by analytic continuation), and with no level moved. Each estimates a band of the photoelectron spectrum, without spin–orbit coupling, though beyond about 20 eV a real band often breaks up into satellites. Levels that DFT puts deeper than 40 eV only keep DFT's energies, and are marked so. A level's make-up is Löwdin's, in the free atoms' orbitals.", "dipole_and_polarisability": "ωB97M-V without its VV10 term, in PySCF, with all electrons in x2c-TZVPPall and diffuse functions. The polarisability is the electronic part alone, from the dipole in small static fields."}, "checks_against_measurements": ["On 1 measured peak cross section of a transition metal's compound, BEB on Hartree–Fock's levels is off by 0.30 Å² (2.0%), but that is too few to judge. BEB on G₀W₀'s levels is off by 9.7%.", "The rates, and the cross sections away from the peak, aren't checked.", "On 23 measured first photoelectron bands of transition metals' compounds (mostly closed shells), G₀W₀ is off by a mean of 0.25 eV (2.6%) and at most 0.7 eV, which passes the limit of 5% that was set beforehand. Their deeper levels aren't checked.", "On 16 measured polarisabilities (of hydrides, halides, three metallocenes and OsO4), ωB97M-V is off by a mean of 0.31 Å³ (3.6%), which passes the limit of 6% that was set beforehand, as do its trends. It had no case like this one, so this counts as unchecked."], "vertical_ionisation_energy_eV": {"ωB97M-V": 10.88, "PBE0-D3(BJ)": 10.37, "r²SCAN-D4": 10.05, "B2GP-PLYP-D3(BJ)": 10.79}, "Hartree–Fock_orbitals_[binding_eV,kinetic_eV,electrons]": [[11.8, 25.7, 2, "moved to the ionisation energy"], [12.3, 25.7, 4], [12.5, 24.3, 2], [12.6, 32.6, 2], [13.1, 30.5, 2], [13.7, 26.0, 2], [13.9, 34.3, 2], [14.1, 28.6, 2], [14.3, 24.0, 2], [14.8, 21.0, 2], [15.0, 29.1, 2], [15.4, 28.7, 4], [15.8, 23.8, 2], [15.9, 37.1, 2], [17.6, 45.4, 2], [19.1, 39.4, 4], [23.9, 40.9, 2], [28.4, 40.7, 2], [29.2, 15.9, 4], [29.9, 15.4, 4], [37.6, 72.4, 2], [53.6, 46.6, 6], [92.6, 36.2, 2], [307.1, 436.0, 4], [561.2, 794.4, 2]], "BEB_cross_section_Å²": {"12 eV": 0.137, "15 eV": 1.79, "20 eV": 6.83, "30 eV": 14.0, "50 eV": 20.2, "70 eV": 21.6, "100 eV": 21.2, "200 eV": 16.9, "500 eV": 9.92, "1000 eV": 6.02}, "its_peak": {"eV": 76, "Å²": 21.7}, "BEB_rate_coefficient_for_Maxwellian_electrons_m³_per_s": {"kT = 2 eV": {"value": 2.6e-16, "with_the_methods'_highest_and_lowest_ionisation_energies": [2.6e-16, 3.1e-16]}, "kT = 3 eV": {"value": 2.8e-15, "with_the_methods'_highest_and_lowest_ionisation_energies": [2.8e-15, 3.1e-15]}, "kT = 5 eV": {"value": 2.3e-14, "with_the_methods'_highest_and_lowest_ionisation_energies": [2.3e-14, 2.4e-14]}, "kT = 10 eV": {"value": 1.4e-13, "with_the_methods'_highest_and_lowest_ionisation_energies": [1.4e-13, 1.4e-13]}}, "on_G₀W₀'s_levels": {"G₀W₀_levels_[binding_eV,kinetic_eV,electrons,make-up]": [[10.9, 26.1, 2, "99% Cl 3p"], [11.3, 26.8, 4, "94% Cl 3p"], [11.5, 30.3, 4, "84% Cl 3p"], [12.0, 34.4, 2, "68% Cl 3p, 20% O 2p"], [12.7, 29.0, 2, "63% Cl 3p"], [12.7, 32.3, 2, "63% Cl 3p"], [12.9, 25.9, 2, "70% Cl 3p"], [13.2, 24.7, 2, "62% Cl 3p"], [13.5, 21.7, 2, "73% Cl 3p, 24% Ta 5d"], [13.8, 29.8, 2, "48% Cl 3p, 23% C 2p"], [14.1, 28.1, 2, "53% Cl 3p"], [14.3, 30.4, 2, "32% C 2p, 26% Cl 3p"], [14.4, 23.7, 2, "77% Cl 3p"], [14.5, 37.0, 2, "32% C 2p, 27% O 2p"], [15.8, 44.0, 2, "39% O 2p, 38% C 2p"], [17.2, 34.4, 2, "45% C 2p, 26% O 2p"], [17.4, 42.9, 2, "37% O 2p, 36% C 2p"], [21.4, 42.6, 2, "31% C 2s, 28% H 1s"], [24.4, 16.0, 4, "90% Cl 3s"], [24.7, 16.2, 2, "93% Cl 3s"], [24.9, 42.4, 2, "50% C 2s, 24% H 1s"], [25.2, 14.8, 2, "83% Cl 3s"], [31.7, 72.4, 2, "65% O 2s"], [48.2, 46.4, 6, "97% Ta 5p", "DFT's"], [82.6, 36.6, 2, "98% Ta 5s", "DFT's"], [281.1, 435.5, 4, "99% C 1s", "DFT's"], [524.8, 793.8, 2, "100% O 1s", "DFT's"]], "BEB_cross_section_Å²": {"12 eV": 0.369, "15 eV": 3.24, "20 eV": 9.28, "30 eV": 17.5, "50 eV": 24.0, "70 eV": 25.3, "100 eV": 24.4, "200 eV": 19.2, "500 eV": 11.2, "1000 eV": 6.73}, "its_peak": {"eV": 72, "Å²": 25.3}, "BEB_rate_coefficient_for_Maxwellian_electrons_m³_per_s": {"kT = 2 eV": 4.3e-16, "kT = 3 eV": 4.3e-15, "kT = 5 eV": 3.1e-14, "kT = 10 eV": 1.7e-13}, "agreement": "Its first level, at 10.93 eV, is within 1% of ωB97M-V's vertical ionisation energy. Its peak is 17% above that on Hartree–Fock's levels, and its rate at kT = 3 eV is 51% above theirs."}, "in_ωB97M-V": {"dipole_moment_D": 3.71, "mean_polarisability_Å³": 19.5}, "atoms_in_ωB97X-D3(BJ)_Å": "Ta 0.000 0.000 0.000; Cl -0.470 -1.270 -1.851; Cl -1.742 -1.107 1.113; Cl 1.405 -0.563 1.723; Cl 1.780 0.975 -1.135; C -3.065 2.048 -0.801; C -2.177 2.182 0.418; O -0.907 1.568 0.177; H -3.254 0.987 -1.027; H -4.032 2.538 -0.612; H -2.600 2.522 -1.679; H -1.974 3.234 0.669; H -2.613 1.679 1.296", "run_times": ["ωB97X-D3(BJ) relaxations of a neutral species, with its vibrations, and its single points in four functionals and with spin–orbit coupling, and its ions at that structure, its Hartree–Fock orbitals and its dipole in small fields, in PySCF (13 atoms): 1,872 s on 8 vCPUs (AMD EPYC).", "ωB97X-D3(BJ) single points of a neutral and its cation, with the neutral's Hartree–Fock orbitals and G0W0 levels, in PySCF (13 atoms): 226 s on 8 vCPUs (AMD EPYC)."]}